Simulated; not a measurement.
{"formula": "CaNiF4", "space_group": "C2/c", "property": "Bader charges", "method": {"name": "r²SCAN+U (U = 2.4 eV on Ni), with Bader's analysis of the density", "program": "our DFT code", "known_error": "In our tests on over 100 crystals, our DFT code's and VASP's mean charges of an element differed by 0.01 e in the median, and by about 0.3 e at most, in perchlorates, where our DFT code's match a calculation with all the electrons."}, "notes": ["A Bader charge is not an oxidation state: in a salt it's usually smaller, and in an alloy it also counts how the atoms share the space.", "Our own script averages the atoms' charges, and gives any maximum of the density on a bond between two like atoms of a non-metal or metalloid to those atoms.", "The remaining notes are on the crystal's structure and ground state.", "In our tests on five chlorides and bromides, the gap in r²SCAN with a U was up to 1.5 eV too narrow. We have tested no fluoride, whose gap may be several eV too narrow.", "r²SCAN+U can choose the wrong magnetic order, or give one to a crystal that really has none."], "values": {"mean_charges_e": {"Ca": 1.69, "Ni": 1.5, "F": -0.8}, "mean_basin_volumes_Å3": {"Ca": 11.3, "Ni": 9.5, "F": 13.1}}, "structure": {"cell": {"a": 11.335, "b": 5.244, "c": 5.328, "beta": 112.24}, "sites": [["Ca", "4e", 0, 0.2404, 0.25], ["Ni", "4c", 0.25, 0.25, 0], ["F", "8f", 0.1068, 0.4321, 0.0047], ["F", "8f", 0.1486, 0.0441, 0.6514]], "relaxed_in": "r²SCAN+U (U = 2.4 eV on Ni)", "starting_structure": "a calculated one from the Alexandria database"}, "ground_state": {"method": "r²SCAN+U", "program": "our DFT code", "energy_above_hull_meV_per_atom": 73, "magnetic_order": "antiferromagnetic"}, "run_times": {"this_property": ["Our DFT code, r²SCAN+U single point with Bader charges (24 atoms, 144 k-points, spin-polarised): 52 s on 16 vCPUs (Intel Xeon)."]}}